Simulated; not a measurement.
{"formula": "BaCr2O4", "space_group": "Pmmn", "property": "effective masses", "method": {"name": "r²SCAN+U without spin–orbit coupling or phonons, as the bare bands' conductivity masses, averaged over each edge's carriers at 300 K", "program": "The DFT code and BoltzTraP2 26.3.1"}, "notes": ["A carrier's mass is the harmonic mean over directions.", "The distance to the next band is the least at one k-point, among the states within 0.1 eV of the edge.", "The moments are held in their order, which a real crystal may have lost at 300 K. Another order, even of nearly the same energy, can halve or double a heavy mass.", "Values are capped at 50 mₑ. A heavier mass is only rough, and the interpolation's noise can make it far too light.", "These masses can depend strongly on the U, and with the same U two codes differed by a quarter in one of our tests. Real carriers in such a crystal may hop as small polarons, which are left out.", "Coordinates of k are in the reciprocal axes of the conventional cell.", "The remaining notes are on the crystal's structure and ground state.", "In our tests on oxides, the gap in r²SCAN with a U missed measured ones by 0.5 eV on average, and was about as often too wide as too narrow.", "r²SCAN+U can choose the wrong magnetic order, or give one to a crystal that really has none."], "caution": "Some of these results are doubtful; see the notes after them.", "values": {"electron_mass_mₑ": 0.92, "electron_masses_by_direction_mₑ": {"along a": 0.61, "along c": 0.92, "along b": 1.9}, "electron_density_of_states_mass_mₑ": 0.94, "effective_density_of_conduction_states_at_300_K_per_cm3": 2.3e+19, "conduction_bottom_at": "Γ", "distance_to_the_next_conduction_band_of_its_spin_eV": 0.08, "hole_mass_mₑ": 6.2, "hole_masses_by_direction_mₑ": {"along a": 2.4, "along c": 20, "along b": "over 50"}, "hole_density_of_states_mass_mₑ": 9.6, "effective_density_of_valence_states_at_300_K_per_cm3": 7.4e+20, "valence_top_at": "zone-boundary point k = (0.5, 0.5, 0)", "distance_to_the_next_valence_band_of_its_spin_eV": 0.0}, "structure": {"origin_choice": 2, "cell": {"a": 5.926, "b": 12.321, "c": 5.171}, "sites": [["Ba", "2a", 0.25, 0.25, 0.1323], ["Ba", "2b", 0.25, 0.75, 0.4437], ["Cr", "4c", 0, 0, 0], ["Cr", "4e", 0.25, 0.0052, 0.5022], ["O", "4e", 0.25, 0.086, 0.8311], ["O", "4e", 0.25, 0.5803, 0.1685], ["O", "8g", -0.0029, 0.0871, 0.3335]], "relaxed_in": "r²SCAN+U (U = 1 eV on Cr)", "starting_structure": "a measured one from the Crystallography Open Database"}, "ground_state": {"method": "r²SCAN+U", "program": "dft", "energy_above_hull_meV_per_atom": 0, "magnetic_order": "antiferromagnetic"}, "notes_on_the_results": {"notes": ["Holes, whose edge lies at the zone-boundary point k = (0.5, 0.5, 0): 2.39 mₑ along a, 19.8 along c and 71 along b, with a harmonic mean of 6.21. Their density-of-states mass, with all bands and valleys, is 9.58 mₑ. At the edge's own wavevector, the next band of its spin lies 0.03 eV lower. Among the states within 0.1 eV of the edge, that vertical distance falls to zero.", "The remaining notes are on the crystal's structure and ground state.", "In its magnetic order, a distortion shifts atoms by up to 0.05 Å, which is averaged out in the structure that is given."], "on_the_method": {"known_error": "We have no test on magnets or on bands as narrow as its holes', whose masses depend strongly on the functional and the U, and whose real carriers often hop as small polarons."}}, "run_times": {"this_property": ["r²SCAN+U single point with band energies, 5 runs (28 atoms, 120 k-points, spin-polarised): from 85 s (bands at 48 k-points) to 4.5 min (bands at 320 k-points) on 16 vCPUs (AMD EPYC), summing to 15 min.", "BoltzTraP2, band interpolation and Boltzmann transport (28 atoms, 22 bands, 496 irreducible k-points): 8 s on 4 vCPUs (AMD EPYC).", "Together these used 3.9 vCPU-hours."]}}